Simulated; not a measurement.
{"title": "Cl(g) + H* → HCl(g), at a surface Si atom on H-covered Si(110)", "sort": "abstraction by a radical", "process": "epitaxy on Si from the vapour, or its doping, pretreatment or contamination", "equation": "Cl(g) + H* → HCl(g)", "surface": "H-covered Si(110): unreconstructed. Each dangling bond bears H. The site is a surface Si atom. In the equation, * marks a group on the surface.", "molecules": ["atomic chlorine"], "series": [{"series": "abstraction by a radical, as the reaction changes (crystal: Si; face: (110); cover of the other sites: H; at a surface Si atom)", "what_changes": "the reaction", "here": "Cl(g) + H* → HCl(g)"}, {"series": "abstraction by a radical, as the face changes (reaction: Cl(g) + H* → HCl(g); crystal: Si; cover of the other sites: H)", "what_changes": "the face", "here": "(110), at a surface Si atom"}, {"series": "abstraction by a radical, as the crystal changes (reaction: Cl(g) + H* → HCl(g); face: (110); cover of the other sites: H)", "what_changes": "the crystal", "here": "Si, at a surface Si atom"}], "method": {"slab": "The slab has 5 atomic layers, and was built at the bulk's r²SCAN+rVV10 lattice constants. Its lowest layer is held, as is the underside's ending of H. The top's reconstruction and cover were chosen, and weren't tested against others. For this record DFT relaxed all but the 24 held atoms of the slab's 84 (Si₆₀H₂₄), in a periodic cell of 11.53 by 10.87 Å at 90° (1.25 nm²) that is 25 Å high.", "dft": "Plane-wave PAW DFT in our DFT code, with a cutoff of 510 eV (around which the plane waves fade out), a 2×2 mesh of k-points shifted from Γ by 0.5 and 0.5 of a step, Gaussian smearing of 0.02 eV and a dipole correction. Each gas is one molecule in a box, at the same cutoff. Structures were converged on r²SCAN+rVV10's own forces, to 0.03 eV/Å unless a doubt says otherwise, by our optimiser, in which a learned potential only chooses the next point. Each energy is then a single point with a search for lower electronic states, magnetic ones included. The values in HSE06-D3(BJ), rev-vdW-DF2 and RPBE are such single points on r²SCAN+rVV10's structures, and not those methods' own minima or saddles. RPBE has no dispersion term, so can put a state that dispersion binds, as it does a large adsorbed molecule, far too high.", "search": "Paths were searched with the potential PET-MAD (PET-MAD-S 1.6, learned from r²SCAN without spin), with D3(BJ) added. From 1 choice of reacting atoms it relaxed 95 poses with the bonds half made, tried to climb from 1 of them to saddles, and drove the bonds from 10 other starts, and found 10 paths, repeats included. One of the lowest paths was then tried in DFT. A lower path, or another reaction altogether, may exist. Any barrier between the gas and the path's start wasn't searched for in DFT.", "clusters": "A value “on a cluster” is the slab's in HSE06-D3(BJ), plus the named method's less HSE06-D3(BJ)'s on H10ClSi4, which is cut from each structure around the reacting atoms, with H on its 7 cut bonds. A gas is its own cluster. Those runs are our DFT code's, all-electron and scalar-relativistic, with the functionals in x2c-TZVPPall with added diffuse functions, and with no counterpoise correction. CCSD(T) is on restricted Hartree–Fock orbitals, with a frozen core and frozen natural orbitals, in x2c-TZVPPall, and MP2 adds the step to x2c-QZVPPall with diffuse functions, without extrapolating. Whatever the cluster leaves out, such as most of a molecule's binding by dispersion, stays the hybrid's. As a test of the cut, the change from r²SCAN+rVV10 to HSE06-D3(BJ) in the reaction energy differs by 0.04 eV between cluster and slab, or 4% of that value.", "zero_point_terms": "They are harmonic, from the vibrations of 8 atoms at and around the reacting bonds, with all the others held. Each is for r²SCAN+rVV10's own states, and needn't suit a method whose value is between others."}, "known_errors": ["This sort of step missed our check against measurements. Against 3 measured activation energies for an H atom to take hydrogen from silicon or diamond, with zero-point terms added and the lowest of our mechanisms for each, r²SCAN+rVV10 was off by 0.15 eV on average (131% of their mean size), and too low in each. Most of that error is diamond's, as silicon has almost no barrier.", "In 94 random steps of this kind, a second search with two to four times the tries found a path more than 0.1 eV lower, or one with no barrier, in 6, where barriers averaged 1.0 eV. Six slower ones hadn't ended, and neither search can find a mechanism that wasn't among its routes.", "On our structures, mostly of non-metals, VASP's single points repeated 133 of r²SCAN+rVV10's barriers to 0.008 eV on average (1% of their mean size), and 159 reaction energies to 0.012 eV (1%). A finer k-mesh moved such values by under 0.01 eV on average (under 1%), and by 0.17 eV at most.", "Energies are electronic ones, extrapolated to no smearing, with no zero-point, thermal or entropy terms and no spin–orbit coupling. They hold for this slab and coverage, and the slab's size wasn't varied for this case."], "reacting_bonds": {"site_and_mechanism": "the radical bonds to the H atom", "bonds_to_form": ["Cl85–H83"], "bonds_to_break": ["Si5–H83"]}, "outcome": "No barrier was found along this path. DFT followed it downhill to the reacted state. It starts 0.41 eV below the reactants apart, with the gas's nearest atom 2.9 Å from one of the surface's. The path's largest rise is from the path's end to the products apart.", "values": [{"quantity": "barrier from the path's start to its end", "definition": "No saddle was found, in r²SCAN+rVV10. The other methods didn't test that.", "eV": {"r²SCAN+rVV10": 0.0}}, {"quantity": "largest rise", "definition": "Each method's own largest rise from one state to a later one, between the reactants and the products, among the states that it calculated. In r²SCAN+rVV10 it's from the path's end to the products apart.", "eV": {"r²SCAN+rVV10": 0.22, "CCSD(T) on a cluster": 0.16, "HSE06-D3(BJ)": 0.26, "rev-vdW-DF2": 0.24, "RPBE": 0.02, "ωB97M-V on a cluster": 0.17}, "agreement": "The slab's 3 methods with dispersion span 0.04 eV, or 18% of r²SCAN+rVV10's value.", "zero_point_term_to_add_eV": {"r²SCAN+rVV10": -0.02}}, {"quantity": "reaction energy", "definition": "The energy of the products apart less that of the reactants apart. It's negative where the step releases energy. The surface after was relaxed from this path's end, and may not be in its lowest form.", "eV": {"r²SCAN+rVV10": -1.12, "CCSD(T) on a cluster": -0.98, "HSE06-D3(BJ)": -1.12, "rev-vdW-DF2": -1.14, "RPBE": -1.16, "ωB97M-V on a cluster": -1.01}, "agreement": "The slab's 3 methods with dispersion agree on the sign, and span 0.02 eV, or 2% of r²SCAN+rVV10's value. RPBE, without dispersion, has the same sign as r²SCAN+rVV10.", "zero_point_term_to_add_eV": {"r²SCAN+rVV10": -0.03}}, {"quantity": "reaction energy before anything leaves", "definition": "The energy of the path's end less that of the reactants apart.", "eV": {"r²SCAN+rVV10": -1.33, "CCSD(T) on a cluster": -1.13, "HSE06-D3(BJ)": -1.38, "rev-vdW-DF2": -1.37, "RPBE": -1.18, "ωB97M-V on a cluster": -1.17}, "agreement": "The slab's 3 methods with dispersion agree on the sign, and span 0.05 eV, or 4% of r²SCAN+rVV10's value. RPBE, without dispersion, has the same sign as r²SCAN+rVV10.", "zero_point_term_to_add_eV": {"r²SCAN+rVV10": -0.01}}, {"quantity": "desorption energy of what leaves", "definition": "The energy of the products apart less that of the path's end. It includes the surface's relaxation afterwards, and no barrier to it was searched for.", "eV": {"r²SCAN+rVV10": 0.22, "CCSD(T) on a cluster": 0.16, "HSE06-D3(BJ)": 0.26, "rev-vdW-DF2": 0.24, "RPBE": 0.02, "ωB97M-V on a cluster": 0.17}, "agreement": "The slab's 3 methods with dispersion agree on the sign, and span 0.04 eV, or 18% of r²SCAN+rVV10's value.", "zero_point_term_to_add_eV": {"r²SCAN+rVV10": -0.02}}], "states": {"about": "All of these are r²SCAN+rVV10's, unless a key names another method. An atom's number is its place in the cell, and a bonded neighbour is any atom within about 1.3 times the sum of the covalent radii, which at a saddle can be a mere contact. Energies count from the surface before the step, with any arriving gas far away. Stiff vibrations are the harmonic ones above 1300 cm⁻¹, of the atoms around the reacting bonds alone. Bader's charges are left out where their basins were doubtful, and on a slab with covalent bonds between like atoms, where their signs can mislead. Löwdin's are on another scale, and are too positive by the electrons that their orbitals miss, as their mean shows. Atoms' moments are Hirshfeld's. A slab's gap and edges are those of the whole thin slab at its k-points, surface states and underside included, so they aren't the material's own. Those points omit Γ, so they can overstate even the slab's gap, and serve only to compare states. Where a molecule has no bound empty level, its LUMO is a state of its box. The dipole is the whole cell's, and is positive where its positive end is on top.", "in_order": [{"state": "the surface before the step", "is": "a minimum", "lengths_Å": {"Si5–H83": 1.5}, "stiff_vibrations_per_cm": [2146, 2147, 2152], "bonded_neighbours_Å": {"Si5": "H83 1.50, Si2 2.34, Si3 2.34, Si17 2.35", "H83": "Si5 1.50"}, "loewdin_charges_e": {"Si5": 0.14, "H83": -0.05, "mean of all atoms": 0.04}, "gap_eV": {"r²SCAN+rVV10": 2.07, "HSE06-D3(BJ)": 2.5}, "band_edges_from_the_vacuum_eV": {"r²SCAN+rVV10": {"highest_filled": -5.29, "lowest_empty": -3.23}, "HSE06-D3(BJ)": {"highest_filled": -5.52, "lowest_empty": -3.02}}, "dipole_e_Å": 0.0}, {"state": "the arriving gas", "is": "an atom of Cl", "bonded_neighbours_Å": {"Cl85": "none"}, "loewdin_charges_e": {"Cl85": 0.01, "mean of all atoms": 0.01}, "moments_muB": {"molecule": 1.0, "Cl85": 1.0}}, {"state": "the path's start", "is": "no minimum, but the point from which DFT's free relaxation began, as the potential's search placed it", "energy_eV": -0.41, "lengths_Å": {"Cl85–H83": 2.87, "Si5–H83": 1.5}}, {"state": "the path's end", "is": "a minimum", "energy_eV": -1.33, "lengths_Å": {"Cl85–H83": 1.32, "Si5–H83": 2.35}, "stiff_vibrations_per_cm": [2158, 2160, 2412], "bonded_neighbours_Å": {"Si5": "Si3 2.33, Si2 2.33, Si17 2.33", "H83": "Cl85 1.32", "Cl85": "H83 1.32"}, "loewdin_charges_e": {"Si5": 0.01, "H83": 0.2, "Cl85": -0.22, "mean of all atoms": 0.04}, "moments_muB": {"cell": 1.0, "Si5": 0.48}, "gap_eV": {"r²SCAN+rVV10": 1.06, "HSE06-D3(BJ)": 1.4}, "dipole_e_Å": -0.28}, {"state": "the surface after the step", "is": "a minimum", "stiff_vibrations_per_cm": [2150, 2152], "bonded_neighbours_Å": {"Si5": "Si3 2.33, Si2 2.33, Si17 2.33"}, "loewdin_charges_e": {"Si5": 0.02, "mean of all atoms": 0.04}, "moments_muB": {"cell": 1.0, "Si5": 0.59}, "gap_eV": {"r²SCAN+rVV10": 1.21, "HSE06-D3(BJ)": 1.55}, "band_edges_from_the_vacuum_eV": {"r²SCAN+rVV10": {"highest_filled": -5.07, "lowest_empty": -3.86}, "HSE06-D3(BJ)": {"highest_filled": -5.26, "lowest_empty": -3.71}}, "dipole_e_Å": -0.01}, {"state": "the leaving gas", "is": "a molecule of HCl", "lengths_Å": {"Cl85–H83": 1.28}, "stiff_vibrations_per_cm": [2972], "bonded_neighbours_Å": {"H83": "Cl85 1.28", "Cl85": "H83 1.28"}, "loewdin_charges_e": {"H83": 0.28, "Cl85": -0.19, "mean of all atoms": 0.05}, "homo_lumo_gap_eV": {"r²SCAN+rVV10": 7.77, "HSE06-D3(BJ)": 8.29}}]}, "structures": {"about": "Positions in Å of the reacting groups and the atoms that hold them, with the vacuum along +z. The slab is periodic in its plane, so two bonded atoms may be printed a cell apart. The minima and saddles are r²SCAN+rVV10's.", "the path's start": "Si2 3.84 1.36 14.90; Si3 7.68 1.37 14.91; Si5 5.76 2.71 14.92; Si17 5.76 4.07 13.00; H83 5.75 3.57 16.15; Cl85 5.33 3.61 18.99", "the path's end": "Si2 3.83 1.36 14.89; Si3 7.70 1.36 14.89; Si5 5.77 2.65 14.78; Si17 5.77 4.10 12.95; H83 5.75 3.75 16.85; Cl85 5.73 4.21 18.08"}, "run_times": ["relaxations with the learned potential PET-MAD and D3(BJ) (84 atoms): 15 s on 8 vCPUs (Intel Xeon).", "search for the step's paths with the learned potential PET-MAD and D3(BJ) (85 atoms): 719 s on 16 vCPUs (AMD EPYC).", "r²SCAN+rVV10 relaxation in our DFT code, with the learned potential PET-MAD choosing the steps, 3 runs (83 to 85 atoms): 29 to 161 s each on 16 vCPUs (AMD EPYC).", "r²SCAN+rVV10 single point in our DFT code, with a search for lower electronic states, 5 runs (83 to 85 atoms): 43 to 382 s each on 16 vCPUs (AMD EPYC, Intel Xeon).", "r²SCAN+rVV10 relaxation of a molecule in our DFT code, with the learned potential PET-MAD choosing the steps, 2 runs (1 to 2 atoms): 16 to 79 s each on 8 vCPUs (AMD EPYC).", "r²SCAN+rVV10 single point of a molecule in our DFT code, with a search for lower electronic states, 2 runs (1 to 2 atoms): 13 to 112 s each on 8 vCPUs (AMD EPYC).", "r²SCAN+rVV10 search for saddles and their ends in our DFT code, with the learned potential PET-MAD choosing the steps (85 atoms): 629 s on 16 vCPUs (AMD EPYC).", "rev-vdW-DF2 single point of a molecule in our DFT code, with a search for lower electronic states, 2 runs (1 to 2 atoms): 14 to 89 s each on 8 vCPUs (AMD EPYC).", "RPBE single point of a molecule in our DFT code, with a search for lower electronic states, 2 runs (1 to 2 atoms): 6 to 29 s each on 8 vCPUs (AMD EPYC).", "HSE06-D3(BJ) single point of a molecule in our DFT code, with a search for lower electronic states, 2 runs (1 to 2 atoms): 15 to 28 s each on 8 vCPUs (AMD EPYC).", "rev-vdW-DF2 single point in our DFT code, with a search for lower electronic states (84 atoms): 37 s on 16 vCPUs (AMD EPYC).", "RPBE single point in our DFT code, with a search for lower electronic states (84 atoms): 26 s on 16 vCPUs (AMD EPYC).", "HSE06-D3(BJ) single point in our DFT code, with a search for lower electronic states (84 atoms): 14 s on one H200.", "rev-vdW-DF2 single points on 2 structures in our DFT code, with a search for lower electronic states (85 atoms): 92 s on 16 vCPUs (AMD EPYC).", "RPBE single points on 2 structures in our DFT code, with a search for lower electronic states (85 atoms): 187 s on 16 vCPUs (Intel Xeon).", "HSE06-D3(BJ) single points on 2 structures in our DFT code, with a search for lower electronic states (85 atoms): 25 s on one H200.", "r²SCAN+rVV10 force constants by finite differences in our DFT code, 3 runs (83 to 85 atoms): 274 to 714 s each on 16 vCPUs (AMD EPYC).", "r²SCAN+rVV10 force constants by finite differences in our DFT code, 2 runs (1 to 2 atoms): 19 to 75 s each on 8 vCPUs (AMD EPYC).", "single points of a molecule or a capped cluster in HSE06-D3(BJ), ωB97M-V, r²SCAN+rVV10, in a triple-zeta basis, in our DFT code, 5 runs (1 to 15 atoms): 4 to 12 s each on 8 vCPUs (AMD EPYC).", "CCSD(T) of a molecule or a capped cluster in a triple-zeta basis, with MP2 in a quadruple-zeta one, in our DFT code, 5 runs (1 to 15 atoms): 4 to 317 s each on 8 vCPUs (AMD EPYC, Intel Xeon)."]}